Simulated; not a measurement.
{"step": "cyclo[CH(SiI3)CHCHCHCH]* → (Cp)* + SiI3*", "abbreviations": {"Cp": "cyclopentadienyl, C5H5"}, "face": "MnP-type RhSi(011)", "about": "Part of a network of reactions for the thermal atomic layer deposition of RhSi on itself. The slab was cut from the crystal at rev-vdW-DF2's lattice (a = 5.570, b = 3.107, c = 6.393 Å), and is 7.0 Å thick, with its lowest 50% of atoms held and Si outermost. In rev-vdW-DF2 it had the lowest surface energy of 38 endings of 9 low-index faces that aren't polar, each in its smallest cell, at chemical potentials midway between those of the film's equilibria with its two neighbouring solids. In rev-vdW-DF2's tests of this slab with Cl, CO and an adatom, a finer k-mesh than the energies' moved an energy of adsorption by up to 0.02 eV (1.2%), and more held layers by 0.05 eV (3.8%), where the percentages are of those energies' mean size. The film is taken to be this form of the crystal, though it may grow in another, or be amorphous.", "method": "Plane-wave PAW DFT in our DFT code. rev-vdW-DF2 made the structures and vibrations, from starts that learned potentials proposed, and r²SCAN+rVV10, optB88-vdW and RPBE are single points on those structures. optB88-vdW is close kin to rev-vdW-DF2, so their agreement shows little, and RPBE has no dispersion, so it binds large fragments too weakly. A star marks what is adsorbed. Each fragment is alone in its cell on a clean face, where a film that grows is crowded and rough. Energies are electronic, with no zero-point energy unless they say so. The slab is Rh48Si48, with its lowest 48 atoms held, in a cell of 1.58 nm² by 27.5 Å, with a dipole correction. Its k-mesh is 2×2 shifted for structures and 2×2 shifted for energies, which are extrapolated from a Gaussian smearing of 0.2 eV. Each energy had a search for lower electronic states. rev-vdW-DF2's also tested for a magnet, and the other methods have spin only where it found one. Wavenumbers are with the slab held still, so by the reduced mass the stretch of a bond to one of its atoms is too low, by up to about half where that atom is much the lighter. Reactants and products are each at their lowest found, and apart, from runs that aren't among those timed here. For a metal complex that any cycle doses, a whole silane, H2, O2, O3 and N2O, that is only among the forms in which it lands from the gas. Free molecules and solids were relaxed in rev-vdW-DF2 too, in cells and meshes of their own, and each method has one cutoff for them and the slab. Atoms count as bonded within 1.22 times the sum of their covalent radii plus 0.1 Å, and hollows of different stacking aren't told apart.", "search": "The learned potential PET-MAD began 18 scans and 40 guesses with the bonds half made, and refined the lowest, which it also tried at 24 other places. Another learned potential climbed from 32 copies of the lowest tops. DFT tried 4 of the lowest paths, and a lower one may exist. Moves between sites and conformers are taken to be faster than the step. One calculator jumped between all these structures, which is the likely cause of any warning on its trajectory's energy.", "known_errors": ["Against 15 barriers of small molecules on Ru, Rh, Ir and NiAl, derived from measurements (three are those of functionals that match molecular beams, one of them RPBE), the mean absolute error was 0.41 eV (46% of the mean size) in rev-vdW-DF2, 0.50 (55%) in r²SCAN+rVV10, 0.35 (39%) in optB88-vdW and 0.16 (18%) in RPBE. On average rev-vdW-DF2 put the 7 from the gas 0.56 eV (77%) too low, the 5 splittings on the surface 0.29 eV (31%) too low and the 3 recombinations 0.28 eV (22%) too high. In rev-vdW-DF2, 29 differences between them of over 0.2 eV (0.87 on average) were 58% off, and 86% had the right sign. So rev-vdW-DF2 missed our pass mark (0.2 eV and 25%, with differences under 50% off and 85% right in sign). RPBE met it. Trends between faces are barely tested. No measured case had a halogen, a precursor or a large ligand, or was on Mo or a silicide.", "A random 162 steps were searched again on PET-MAD alone, about three times as hard and from another seed. In rev-vdW-DF2 its top was over 0.1 eV lower (about 14% of a typical barrier) in 24, and that much higher in 11. Only 10 of the lower ones were converged saddles that lead to the products, and those were at most 0.5 eV lower.", "As a test of the program alone, VASP made r²SCAN+rVV10 single points on the same structures for 1099 steps of smaller fragments without spin. Its barriers differed from our DFT code's by a mean 0.004 eV (0.6% of their mean size), and by at most 0.03."], "outcome": "The top is a saddle that was converged on DFT's forces, with a negative curvature along its mode. DFT relaxations from its two sides gave the structures before and after it. Those could stop at 0.05 eV/Å, so either may be a shelf and no true minimum.", "top_above_the_reactants_eV": {"rev-vdW-DF2": 1.03, "r²SCAN+rVV10": 1.34, "optB88-vdW": 1.03, "RPBE": 1.05, "range": "0.31 eV, 28% of their mean size (0.31 eV without RPBE)"}, "top_above_the_free_molecule_eV": {"rev-vdW-DF2": -0.87, "r²SCAN+rVV10": -0.8, "optB88-vdW": -0.94, "RPBE": 0.99, "range": "1.93 eV, 214% of their mean size (0.14 eV without RPBE)", "signs": "differ, but only by RPBE's"}, "rates": {"about": "By transition-state theory, at kT/h over the highest in free energy of the top and the two sides, with no tunnelling, diffusion or count of equivalent paths. Where two fragments meet, a constant is per site, and is to be multiplied by both coverages. The adsorbate's atoms vibrate harmonically on a rigid slab, with imaginary modes and those under 50 cm⁻¹ raised to that, which understates the entropy of what is loosely bound.", "°C": [200, 300, 400], "forward": {"rev-vdW-DF2_zero_point_change_to_the_top_eV": -0.05, "rev-vdW-DF2_prefactor_over_the_top_at_300_°C_per_s": "7.8e+13", "log10_rate_constant_per_s": {"rev-vdW-DF2": [3.3, 5.2, 6.6], "r²SCAN+rVV10": [0.0, 2.5, 4.3], "optB88-vdW": [3.3, 5.3, 6.6], "RPBE": [3.1, 5.1, 6.5], "range": [3.3, 2.8, 2.3], "range_without_RPBE": [3.3, 2.8, 2.3]}}, "from_the_gas": {"about": "Of an ideal gas that is trapped at every collision, and then either leaves or takes this step, on 15 sites a nm².", "collisions_per_site_and_s_at_10_Pa": [3700.0, 3400.0, 3100.0], "log10_chance_per_collision": {"rev-vdW-DF2": [0.0, 0.0, -0.1], "r²SCAN+rVV10": [0.0, 0.0, -0.3], "optB88-vdW": [0.0, 0.0, 0.0], "RPBE": [-16.8, -14.8, -13.4], "range": [16.8, 14.8, 13.4], "range_without_RPBE": [0.0, 0.0, 0.3]}}}, "in_rev-vdW-DF2": {"apart": {"cyclo[CH(SiI3)CHCHCHCH]*": "C to 1 Si (×2); C to 1 Rh", "(Cp)*": "C to 1 Si"}, "along_the_path": {"before": {"eV_against_the_top_on_the_structures_mesh": -0.3, "parting_Si2–C5_Å": 1.92, "bonded": "I to 1 Rh; C to 1 Rh; C to 1 Si"}, "top": {"eV_against_the_top_on_the_structures_mesh": 0.0, "parting_Si2–C5_Å": 2.31, "bonded": "I to 1 Rh; I to 1 Si; C to 1 Si"}, "after": {"eV_against_the_top_on_the_structures_mesh": -0.98, "parting_Si2–C5_Å": 5.04, "bonded": "I to 1 Rh; I to 1 Si (×2); C to 1 Si"}}, "at_the_top": {"bonds_to_the_slab_Å": {"I1–Rh(s)": [2.93], "I4–Si(s)": [2.8], "C13–Si(s)": [2.05]}, "own_bonds_Å": {"I1–Si2": 2.65, "Si2–I3": 2.55, "Si2–I4": 2.68, "Si2–C5": 2.31, "C5–C7": 1.44, "C7–C9": 1.45, "C9–C11": 1.38, "C5–C13": 1.5, "C11–C13": 1.46}, "bader_charge_e": -0.67, "bader_charges_e": {"I1": -0.29, "Si2": 0.91, "I3": -0.39, "I4": -0.33, "C5": -0.2, "C7": -0.1, "C9": -0.07, "C11": -0.03, "C13": -0.46}, "work_function_eV": {"clean": 4.84, "with_it": 4.86}, "d_band_centre_of_the_bonded_atoms_when_clean_eV": -2.07, "largest_move_of_a_slab_atom_Å": 0.23, "wavenumbers_cm-1": "99i 18 30 35 38 42 62 67 74 81 99 135 158 194 244 249 279 310 502 589 742 769 787 820 869 890 923 966 1013 1022 1043 1083 1223 1244 1312 1358 1463 2962 3040 3100 3109 3132", "structure_Å": "I1 0.00 0.00 2.27; Si2 0.82 2.14 3.60; I3 0.79 1.52 6.07; I4 3.40 1.84 2.92; C5 0.28 3.68 1.97; H6 0.39 2.80 1.32; C7 1.22 4.76 1.96; H8 2.30 4.64 1.85; C9 0.58 5.89 2.61; H10 1.09 6.80 2.91; C11 -0.75 5.61 2.79; H12 -1.50 6.28 3.21; C13 -1.07 4.30 2.22; H14 -1.88 3.70 2.65; Rh(s) 1.17 0.31 -0.40; Si(s) 3.22 1.48 0.15; Si(s) -1.50 4.49 0.23"}}, "notes": ["SiI3* has no energy, as it relaxed to SiI2* + I*.", "cyclo[CH(SiI3)CHCHCHCH]* is taken as it lands from the gas, with no full bond from its Si to the slab. A form with one may be much lower, and may be the one in which it lands on another face."], "run_times": ["a search for a fragment's poses with the learned potential PET-MAD (110 atoms): 1,206 s on 16 vCPUs (Intel Xeon).", "a search for a step's saddles with the learned potential PET-MAD (110 atoms): 1,886 s on 16 vCPUs (AMD EPYC).", "rev-vdW-DF2 search for a saddle and its ends in our DFT code, with the learned potential PET-MAD choosing the steps, 2 runs (110 atoms): 1,326 to 2,610 s each on 16 vCPUs (AMD EPYC, Intel Xeon).", "rev-vdW-DF2 relaxation of a slab in our DFT code (96 atoms): 34 s on 16 vCPUs (AMD EPYC).", "rev-vdW-DF2 single point on a slab in our DFT code, with a search for lower electronic states, 3 runs (96 to 110 atoms): 38 to 483 s each on 16 vCPUs (AMD EPYC).", "r²SCAN+rVV10 single point on a slab in our DFT code, with a search for lower electronic states, 2 runs (96 to 110 atoms): 178 to 191 s each on 16 vCPUs (AMD EPYC).", "optB88-vdW single point on a slab in our DFT code, with a search for lower electronic states, 2 runs (96 to 110 atoms): 39 to 82 s each on 16 vCPUs (AMD EPYC, Intel Xeon).", "RPBE single point on a slab in our DFT code, with a search for lower electronic states, 2 runs (96 to 110 atoms): 37 to 148 s each on 16 vCPUs (AMD EPYC, Intel Xeon).", "searches for saddles and their ends with a learned potential, and not DFT (110 atoms): 29 s on one shared H100.", "rev-vdW-DF2 force constants of an adsorbate by finite differences in our DFT code, 3 runs (110 atoms): 633 to 825 s each on 16 vCPUs (AMD EPYC)."]}